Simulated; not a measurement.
{"formula": "Ni2CoTeO6", "space_group": "R3", "property": "electric field gradients and quadrupole couplings", "method": {"name": "r²SCAN+U (U = 2.4 eV on Ni and 2.3 eV on Co)", "program": "our DFT code", "known_error": "In our tests on 74 crystals, none a known magnet or with a U, 83 quadrupole couplings lay typically 10% from the measured ones, but small ones can be far off, and in four salts with nearly degenerate d orbitals Fe's Mössbauer splittings were mostly 1.6 to 3 times too large."}, "notes": ["The gradients are for atoms at rest. Vzz is the tensor's principal value of largest size. A coupling is the size of eQVzz/h, for the isotope's tabulated quadrupole moment Q (Stone, IAEA, INDC(NDS)-0833, 2021). A site's number counts its element's sites in the structure's order.", "Spin–orbit coupling is left out, which can move the gradients at and beside Te. In our tests it moved some heavy elements' by next to nothing, and Bi's in Bi₂Se₃ by over half.", "The gradients are those of the magnetic state, whose order, uneven filling of the orbitals or slight distortion can give a site a gradient or an asymmetry that the structure's symmetry forbids. Where it makes a site's atoms differ, the largest is given. An NQR line leaves out the hyperfine field of that order, which would split it.", "The remaining notes are on the crystal's structure and ground state.", "In our tests on oxides, the gap in r²SCAN with a U missed measured ones by 0.5 eV on average, and was about as often too wide as too narrow.", "r²SCAN+U can choose the wrong magnetic order, or give one to a crystal that really has none."], "caution": "Some of these results are doubtful; see the notes after them.", "structure": {"cell": {"a": 5.141, "c": 13.855}, "sites": [["Ni", "3a", 0, 0, 0], ["Ni", "3a", 0, 0, 0.4914], ["Co", "3a", 0, 0, 0.2054], ["Te", "3a", 0, 0, 0.6925], ["O", "9b", 0.0029, 0.7087, 0.6014], ["O", "9b", 0.028, 0.3372, 0.7619]], "relaxed_in": "r²SCAN+U (U = 2.4 eV on Ni and 2.3 eV on Co)", "starting_structure": "a calculated one from the Alexandria database"}, "values": {"sites": {"Ni1": {"Vzz_1e21_V_per_m2": 0.079, "asymmetry": 0.0, "isotope": "61Ni", "quadrupole_coupling_size_MHz": 0.311, "highest_NQR_line_MHz": 0.155}, "Ni2": {"Vzz_1e21_V_per_m2": 0.36, "asymmetry": 0.0, "isotope": "61Ni", "quadrupole_coupling_size_MHz": 1.4, "highest_NQR_line_MHz": 0.7}, "Co": {"Vzz_1e21_V_per_m2": 9.27, "asymmetry": 0.0, "Vzz_axis": "along c", "isotope": "59Co", "quadrupole_coupling_size_MHz": 94.2, "highest_NQR_line_MHz": 20.2}, "Te": {"Vzz_1e21_V_per_m2": 1.08, "asymmetry": 0.0}, "O1": {"Vzz_1e21_V_per_m2": 8.75, "asymmetry": 0.63, "isotope": "17O", "quadrupole_coupling_size_MHz": 5.42, "highest_NQR_line_MHz": 1.52}, "O2": {"Vzz_1e21_V_per_m2": 11.3, "asymmetry": 0.48, "isotope": "17O", "quadrupole_coupling_size_MHz": 6.96, "highest_NQR_line_MHz": 2.01}}}, "ground_state": {"method": "r²SCAN+U", "program": "our DFT code", "energy_above_hull_meV_per_atom": 0, "magnetic_order": "antiferromagnetic"}, "notes_on_the_results": {"notes": ["By Löwdin's projections, Co's d orbitals hold 7.22 electrons, and dxy + dx²−y² − (dxz + dyz)/2 − dz² is +0.28, with z along the axis of Vzz. These counts move charge from anions to cations, so they compare only between sites with like neighbours, and to about 0.03 electron. A positive imbalance makes Vzz more positive, but uneven p orbitals, which aren't counted, often outweigh it.", "The gradient at Ni1 and Ni2 is less sure than the known error says. In our repeats of gradients over 0.3 × 10²¹ V/m² that passed our other checks, our DFT code's and VASP's sizes differed by over a quarter at 17 of 48 sites of Ni and 12 of 44 of Ir, against 4% of all others.", "The remaining notes are on the crystal's structure and ground state.", "The electrons with a U may settle in several states, and this is the lowest that a search found in this cell."]}, "run_times": {"this_property": ["Our DFT code, r²SCAN+U single point with electric field gradients (20 atoms, 196 k-points, spin-polarised): 31 s on 16 vCPUs (AMD EPYC).", "Our DFT code, r²SCAN+U single point (20 atoms, 196 k-points, spin-polarised): 31 s on 16 vCPUs (AMD EPYC).", "Together these used 17 vCPU-minutes."]}}